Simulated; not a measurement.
{"formula": "Bi2MgMnO6", "space_group": "R3", "property": "altermagnetism and spin splitting", "method": {"name": "r²SCAN+U (U = 1.7 eV on Mn)", "program": "dft", "known_error": "Its classing of a given order agreed with a second analysis for all 137 antiferromagnets in our tests, so it is as sure as the calculated order and structure."}, "notes": ["These values belong to the calculated collinear order, which may well not be the real one, and another order would have others.", "The values leave out spin–orbit coupling.", "The remaining notes are on the crystal's structure and ground state.", "In our tests on oxides, the gap in r²SCAN with a U missed measured ones by 0.5 eV on average, and was about as often too wide as too narrow.", "r²SCAN+U can choose the wrong magnetic order, or give one to a crystal that really has none."], "values": {"is_altermagnet": false, "largest_spin_moment_within_a_sphere_μB": 2.59}, "structure": {"cell": {"a": 5.511, "c": 13.634}, "sites": [["Bi", "3a", 0, 0, 0], ["Bi", "3a", 0, 0, 0.4987], ["Mg", "3a", 0, 0, 0.225], ["Mn", "3a", 0, 0, 0.7172], ["O", "9b", 0.1075, 0.773, 0.789], ["O", "9b", 0.1162, 0.3635, 0.2947]], "relaxed_in": "r²SCAN+U (U = 1.7 eV on Mn)", "starting_structure": "a calculated one, made by putting other elements into a structure from the Materials Project or the Crystallography Open Database and relaxing it with the learned potential PET-OMat"}, "ground_state": {"method": "r²SCAN+U", "program": "dft", "energy_above_hull_meV_per_atom": 11, "magnetic_order": "antiferromagnetic"}, "notes_on_the_results": {"notes": ["In the calculated order, spins are opposed in 2/3 of the Mn–Mn pairs at 5.51 Å and in 2/3 at 5.55 Å. The real crystal's pattern can be another.", "It isn't an altermagnet, since a translation takes one spin's atoms to the other's, which makes the two spins' bands the same at every k-point. None of the orders that were searched is one."]}}